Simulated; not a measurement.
{"formula": "Gd2RuO6", "space_group": "C2/c", "property": "vacancy", "of": {"defect": "O vacancy", "charge": 0}, "method": {"name": "r²SCAN supercell, relaxed in a fixed cell", "program": "dft", "known_error": "In 25 pure metals the vacancy's energy was 0.3 eV from the measured one on average and up to 1.1 eV off, and O's in twelve oxides 0.8 eV and up to 1.9; no alloy or metallic compound was checked, and of magnetic compounds only two oxides, whose O vacancies were 0.3 and 0.9 eV too high."}, "notes": ["Only the neutral defect was calculated, though in a crystal with a gap a charged one may cost less.", "An element's sites are numbered in the order in which the structure lists them.", "The remaining notes are on the crystal's structure and ground state.", "r²SCAN can choose the wrong magnetic order, or give one to a crystal that really has none."], "caution": "The crystal's structure or ground state is in some doubt; see the notes after the results.", "values": {"formation_energy_with_its_atom_put_in_its_element_eV": null, "element_as": null, "change_of_net_moment_muB": null}, "structure": {"cell": {"a": 16.333, "b": 11.218, "c": 5.443, "beta": 108.43}, "sites": [["Gd", "4e", 0, 0.1074, 0.25], ["Gd", "4e", 0, 0.6333, 0.25], ["Gd", "8f", 0.176, 0.1099, 0.8749], ["Ru", "8f", 0.1506, 0.3523, 0.45], ["O", "8f", 0.0738, 0.2362, 0.5872], ["O", "8f", 0.0782, 0.4646, 0.4865], ["O", "8f", 0.0929, 0.0184, 0.0716], ["O", "8f", 0.1066, 0.2797, 0.1425], ["O", "8f", 0.2298, 0.2964, 0.7378], ["O", "8f", 0.2313, 0.4476, 0.3702]], "relaxed_in": "r²SCAN", "starting_structure": "a guess, made by putting other elements into another crystal's structure, and relaxing or resizing it with learned potentials"}, "ground_state": {"method": "r²SCAN", "program": "dft", "energy_above_hull_meV_per_atom": 15, "magnetic_order": "antiferromagnetic", "kind_of_order_is_decided_in_this_method": false}, "notes_on_the_results": {"notes": ["Its energy isn't settled. It changes the moments of atoms over 5.1 Å away by up to 0.3 μB, so the supercell has left the crystal's magnetic state. In a supercell of 72 atoms that repeats every 10.0 Å, the calculation gave 2.13 eV for the vacancy on O5, against O₂ molecules. The cell's net moment changed by 1.72 μB. A lone vacancy's energy in this crystal may be very different, so nothing here counts as a value. A learned potential (PET-OMat) gave DFT its first guess.", "The remaining notes are on the crystal's structure and ground state.", "The magnetic order is undecided, since the lowest states are too close to rank with confidence.", "Without a U, the gap in r²SCAN of a compound with moments on an open d shell can be several times too narrow.", "The ground state leaves out spin–orbit coupling, which is strong on Ru, and can change or remove the moments, and with them the order and any gap."]}, "run_times": {"this_property": ["The learned potential PET-OMat, relaxations of a supercell with a vacancy (71 atoms, 12 defect positions): 2.7 min on 16 vCPUs (AMD EPYC).", "r²SCAN relaxation in a fixed cell, 18 runs (12 k-points, spin-polarised): from 2.1 min (72 atoms, 6 steps) to 9.7 min (71 atoms, 26 steps) on 16 vCPUs (AMD EPYC), summing to 68 min.", "r²SCAN single point, 32 runs (spin-polarised): from 30 s (72 atoms, 12 k-points) to 5.1 min (71 atoms, 48 k-points) on 16 vCPUs (AMD EPYC), summing to 56 min.", "Together these used 34 vCPU-hours.", "Its runs, timed or not, include those on the perfect crystal, but not any shared ones behind its element's energy."]}}